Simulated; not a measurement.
{"formula": "Sr2CuO2I2", "space_group": "I4/mmm", "property": "Bader charges", "method": {"name": "r²SCAN+U+rVV10 (U = 3 eV on Cu), with Bader's analysis of the density", "program": "our DFT code", "known_error": "In our tests on over 100 crystals, our DFT code's and VASP's mean charges of an element differed by 0.01 e in the median, and by about 0.3 e at most, in perchlorates, where our DFT code's match a calculation with all the electrons."}, "notes": ["A Bader charge is not an oxidation state: in a salt it's usually smaller, and in an alloy it also counts how the atoms share the space.", "Our own script averages the atoms' charges, and gives any maximum of the density on a bond between two like atoms of a non-metal or metalloid to those atoms.", "The values leave out spin–orbit coupling.", "The remaining notes are on the crystal's structure and ground state.", "In our tests on ten oxides and oxychlorides of divalent Cu, the gap in r²SCAN with a U missed measured ones by 0.4 eV on average, and was from 1.0 too narrow to 0.4 too wide.", "With spin–orbit coupling a gap in r²SCAN+U+rVV10 is usually too narrow, so it needn't be nearer the real one than the gap without.", "r²SCAN+U+rVV10 can choose the wrong magnetic order, or give one to a crystal that really has none."], "structure": {"cell": {"a": 4.03, "c": 19.755}, "sites": [["Sr", "4e", 0, 0, 0.417], ["Cu", "2a", 0, 0, 0], ["O", "4c", 0, 0.5, 0], ["I", "4e", 0, 0, 0.1702]], "relaxed_in": "r²SCAN+U+rVV10 (U = 3 eV on Cu)", "starting_structure": "a calculated one from the Materials Project"}, "values": {"mean_charges_e": {"Sr": 1.54, "Cu": 1.03, "O": -1.32, "I": -0.73}, "mean_basin_volumes_Å3": {"Sr": 17.1, "Cu": 10.9, "O": 13.0, "I": 44.6}}, "ground_state": {"method": "r²SCAN+U+rVV10", "program": "our DFT code", "energy_above_hull_meV_per_atom": 0, "magnetic_order": "antiferromagnetic"}, "run_times": {"this_property": ["Our DFT code, r²SCAN+U+rVV10 single point with Bader charges (14 atoms, 128 k-points, spin-polarised): 33 s on 16 vCPUs (AMD EPYC)."]}}